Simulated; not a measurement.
{"material": "amorphous SiO₂/largely crystalline HfO₂ with an oxide layer of 75% Pm and 25% Ce", "family": "dipole layers between amorphous silica and largely crystalline hafnia", "design": {"dopant": "Ce", "codopant": "Pm", "share": 75}, "added_cations_1e14_per_cm2": {"Ce": 1.81, "Pm": 5.44}, "method": "Learned potentials made this structure. NEP89 quenched the two films, and PET-MAD relaxed them, and then, with every mass set to 25 u, melted the middle of the stack at 5000 K, held it at 3200 K for 4.5 ps, cooled it to 1400 K in 9 ps and then to 100 K, and relaxed it. r²SCAN in our DFT code at 500 eV (PAW, Γ point, dipole correction) then relaxed it for up to 12 steps, towards 0.12 eV/Å. Atoms tagged 0 stayed where the potentials put them, and those tagged 2 moved as one body. The undoped stacks' and crystalline oxides' values were calculated beforehand in our DFT code, with the same PAW files. A threshold shift is the vacuum step of a blank, which is the same stack with a layer of HfO₂, less this stack's. The learned potential is poor for open 4f shells, so it melted La in place of Pm, and only the DFT relaxation tells the two apart. There Pm is trivalent, with its 4f electrons held in the core, so their levels are left out of the gap.", "check_against_measurements": "This method missed its check: for six elements, differences between mean shifts were 0.32 V off, where 0.25 was allowed and predicting no change gives 0.44. That supports a large change's direction, and not its size. The other quantities are unchecked. No measured shift was compared for Ce. No measured shift was compared for Pm.", "limits": "There is no silicon channel, gate metal or fixed charge, and the layer was put at the interface by hand. The potentials have no explicit long-range electrostatics. PET-MAD's energies favour large dipoles more than r²SCAN's do, so it probably exaggerates differences between layers. The slab's free faces can set its gap. The melt's height is fixed by an assumed volume for each oxide, which the added thickness mostly repeats.", "note": "This is one small glass. Its step scatters from glass to glass by 0.6 to 1.2 V, depending on the layer, so only the mean of many is a prediction. A state's shares are as our DFT code divides it among the atoms, and another division would give other shares.", "caution": "Some of these results are doubtful; see the notes after them.", "zero_of_the_shifts": "The blank only adds HfO₂ to HfO₂, which should shift nothing, yet its vacuum step lies 0.26 ± 0.05 V from that of the stack with no layer, for an unknown cause. So the zero of these shifts is unsure by about that much, and those from the blank were mostly more negative than the measured ones.", "threshold_shift_of_all_cells_V": {"mean": -0.546, "standard_error": 0.064, "cells": 127, "mean_from_the_stack_with_no_layer": -0.279}, "r2SCAN": {"vacuum_step_hafnia_less_silica_eV": -2.486, "slab_gap_eV": 1.146, "highest_filled_state_shares": {"Si": 0.04, "O": 0.94, "Hf": 0.0, "Pm": 0.02, "Ce": 0.0}, "lowest_empty_state_shares": {"Si": 0.0, "O": 0.04, "Hf": 0.0, "Pm": 0.0, "Ce": 0.96}, "threshold_shift_V": 1.013, "largest_force_left_eV_per_angstrom": 0.052, "dopants": {"Ce": {"effective_coordination_number": 5.42, "oxygen_bond_angstrom": 2.271, "share_of_its_oxygens_on_Si": 0.42, "share_of_its_oxygens_on_Hf": 0.67}, "Pm": {"effective_coordination_number": 5.33, "oxygen_bond_angstrom": 2.361, "share_of_its_oxygens_on_Si": 0.57, "share_of_its_oxygens_on_Hf": 0.5}}, "Si_O_Si_bridges": 40, "oxygens_on_one_Si": 16, "O_O_bonds": 0}, "structure_from_the_learned_potentials": {"cell_angstrom": [10.5, 10.5, 29.0], "elements": "Si Si O O O O O Si O O Si O O O Si O O O Si O O Si Si O O O O Si O O O O Si O Si O Si O Si O O O O O Si O Si Si Si O O Si Si O O O O O O Si O O O O O Si O Si Si O Si O O O O Hf O Hf Hf Hf O O O O O O Hf Hf Hf O O O Hf Hf Hf O O O O O Hf O O O O Hf Hf O O Hf O Hf O O O Hf Hf O O O Hf Hf O O Hf O Hf Hf O Hf O Hf O O O O O O O O O O O O O Pm O O Pm O Pm Pm O Ce Pm O O O O O O Pm O O Ce", "tags": "000111010100000011001001000110110001111011011111100000000101101100010110222122122112112112122112112122221111222212121212121111222122111111112222111111111111111111111", "positions_angstrom": [[7.484, 8.54, 6.008], [7.099, 0.85, 5.997], [1.597, 6.34, 5.666], [4.965, 10.23, 11.422], [1.991, 6.238, 12.83], [8.019, 8.219, 10.279], [4.735, 9.194, 8.675], [3.93, 8.931, 11.429], [6.748, 2.186, 5.13], [9.516, 2.485, 11.192], [2.865, 2.581, 6.133], [6.34, 3.605, 7.241], [8.898, 7.745, 6.055], [1.711, 3.65, 5.696], [1.023, 4.974, 6.308], [5.766, 0.5, 6.897], [1.753, 8.352, 14.862], [6.699, 1.904, 11.254], [5.43, 6.338, 5.772], [4.28, 2.982, 5.493], [8.56, 0.051, 11.337], [6.027, 9.98, 8.147], [9.657, 0.68, 7.827], [10.071, 4.541, 9.66], [5.428, 6.012, 7.387], [2.886, 7.628, 7.623], [1.308, 4.886, 7.91], [0.8, 6.801, 11.88], [1.224, 6.437, 10.313], [9.919, 5.189, 6.116], [6.878, 0.037, 9.389], [9.871, 6.084, 12.094], [6.574, 5.019, 8.024], [10.076, 2.051, 8.621], [5.82, 3.424, 5.7], [1.553, 2.709, 10.072], [8.217, 9.755, 9.97], [4.771, 1.967, 12.884], [1.542, 9.115, 13.405], [6.456, 7.503, 5.342], [4.12, 1.9, 10.213], [4.69, 7.497, 11.522], [7.07, 8.876, 7.556], [0.874, 0.014, 13.729], [8.211, 1.569, 11.78], [6.494, 4.967, 9.617], [9.154, 5.754, 13.54], [5.127, 1.371, 11.417], [5.894, 8.151, 16.324], [3.097, 2.569, 7.733], [2.08, 8.963, 5.537], [1.762, 10.338, 6.367], [2.645, 7.499, 6.018], [8.332, 1.097, 7.017], [2.472, 10.2, 7.811], [7.482, 9.965, 5.197], [10.321, 6.966, 8.066], [2.847, 8.876, 10.15], [4.007, 6.961, 5.329], [0.488, 5.757, 9.02], [3.043, 9.216, 12.77], [2.395, 1.121, 5.612], [9.424, 10.017, 8.906], [3.51, 4.363, 9.638], [0.201, 0.15, 6.697], [9.241, 6.435, 6.945], [7.943, 5.784, 7.637], [10.438, 2.956, 9.888], [3.154, 8.936, 8.545], [4.227, 4.932, 14.063], [3.072, 2.866, 9.345], [5.884, 4.93, 5.044], [5.489, 4.288, 21.939], [5.491, 7.788, 21.933], [8.017, 0.794, 22.134], [9.093, 8.45, 19.884], [8.014, 7.793, 22.13], [4.232, 0.788, 23.517], [3.902, 1.187, 20.142], [9.482, 4.29, 23.528], [2.762, 7.785, 22.124], [3.927, 6.638, 19.689], [8.844, 5.647, 16.967], [0.242, 0.801, 21.935], [9.919, 2.752, 16.072], [1.413, 5.946, 20.311], [4.234, 4.286, 23.522], [9.301, 1.544, 17.501], [2.272, 3.102, 17.322], [5.522, 2.54, 23.896], [4.61, 8.034, 15.312], [0.238, 4.288, 21.946], [9.483, 7.791, 23.517], [10.261, 4.731, 15.967], [0.006, 4.511, 19.798], [3.083, 2.534, 23.951], [1.497, 9.605, 20.299], [7.314, 1.87, 17.22], [0.274, 9.543, 23.88], [4.144, 3.631, 16.413], [1.651, 9.539, 22.412], [0.24, 7.787, 21.935], [2.766, 0.791, 22.126], [3.084, 9.536, 23.938], [9.721, 2.531, 19.543], [0.501, 0.901, 19.803], [7.489, 5.84, 18.366], [9.661, 4.275, 14.032], [8.333, 6.046, 23.95], [9.486, 0.792, 23.52], [5.493, 0.798, 21.937], [1.647, 2.538, 22.425], [7.158, 9.333, 20.378], [5.522, 9.539, 23.884], [6.121, 4.34, 18.304], [6.899, 6.041, 22.422], [3.823, 2.848, 14.468], [8.014, 4.291, 22.142], [8.343, 1.611, 13.383], [3.084, 6.041, 23.948], [2.044, 7.758, 19.425], [6.901, 9.543, 22.42], [3.715, 1.381, 18.098], [3.347, 3.978, 18.797], [5.389, 2.525, 17.55], [7.269, 8.587, 15.572], [4.231, 7.786, 23.512], [1.646, 6.035, 22.424], [8.335, 9.542, 23.948], [4.804, 4.754, 19.842], [0.273, 6.043, 23.896], [6.898, 2.542, 22.427], [6.48, 6.092, 20.229], [9.182, 0.03, 16.256], [0.125, 7.83, 18.704], [2.336, 1.926, 15.538], [9.024, 5.718, 19.754], [2.659, 8.209, 17.646], [0.641, 4.249, 17.937], [4.121, 9.746, 19.935], [8.335, 2.541, 23.956], [5.522, 6.04, 23.889], [0.274, 2.538, 23.899], [2.763, 4.287, 22.139], [9.888, 6.586, 14.775], [9.539, 8.23, 16.441], [5.356, 2.493, 19.85], [2.019, 2.214, 20.354], [3.54, 4.932, 11.746], [0.629, 8.351, 12.278], [3.243, 10.059, 16.397], [7.137, 0.503, 15.088], [5.446, 9.399, 17.311], [5.516, 8.252, 19.436], [0.422, 2.177, 13.757], [1.786, 4.777, 15.801], [0.985, 1.326, 17.9], [5.969, 6.85, 17.305], [7.976, 7.882, 18.41], [9.434, 10.289, 19.151], [5.107, 1.407, 15.66], [6.898, 6.58, 11.169], [2.371, 3.226, 13.09], [7.608, 5.949, 13.262], [3.08, 6.42, 15.032]]}, "structure_after_r2SCAN": {"cell_angstrom": [10.5, 10.5, 29.0], "elements": "Si Si O O O O O Si O O Si O O O Si O O O Si O O Si Si O O O O Si O O O O Si O Si O Si O Si O O O O O Si O Si Si Si O O Si Si O O O O O O Si O O O O O Si O Si Si O Si O O O O Hf O Hf Hf Hf O O O O O O Hf Hf Hf O O O Hf Hf Hf O O O O O Hf O O O O Hf Hf O O Hf O Hf O O O Hf Hf O O O Hf Hf O O Hf O Hf Hf O Hf O Hf O O O O O O O O O O O O O Pm O O Pm O Pm Pm O Ce Pm O O O O O O Pm O O Ce", "tags": "000111010100000011001001000110110001111011011111100000000101101100010110222122122112112112122112112122221111222212121212121111222122111111112222111111111111111111111", "positions_angstrom": [[7.484, 8.54, 6.008], [7.099, 0.85, 5.997], [1.597, 6.34, 5.666], [4.918, 10.273, 11.442], [1.647, 6.577, 12.779], [7.935, 8.282, 10.281], [4.735, 9.194, 8.675], [3.83, 9.029, 11.406], [6.748, 2.186, 5.13], [9.507, 2.535, 11.175], [2.865, 2.581, 6.133], [6.34, 3.605, 7.241], [8.898, 7.745, 6.055], [1.711, 3.65, 5.696], [1.023, 4.974, 6.308], [5.766, 0.5, 6.897], [1.385, 8.708, 14.671], [6.637, 1.943, 11.2], [5.43, 6.338, 5.772], [4.28, 2.982, 5.493], [8.518, 0.126, 11.332], [6.027, 9.98, 8.147], [9.657, 0.68, 7.827], [10.106, 4.554, 9.683], [5.428, 6.012, 7.387], [2.886, 7.628, 7.623], [1.308, 4.886, 7.91], [0.559, 7.127, 11.707], [1.199, 6.524, 10.274], [9.919, 5.189, 6.116], [6.861, 0.08, 9.374], [9.602, 6.462, 11.815], [6.574, 5.019, 8.024], [10.076, 2.051, 8.621], [5.82, 3.424, 5.7], [1.559, 2.722, 10.042], [8.19, 9.801, 9.973], [4.632, 2.108, 12.752], [1.324, 9.439, 13.181], [6.456, 7.503, 5.342], [4.101, 1.823, 10.084], [4.499, 7.545, 11.503], [7.07, 8.876, 7.556], [0.835, 0.417, 13.415], [8.158, 1.651, 11.716], [6.492, 5.002, 9.611], [8.889, 6.058, 13.233], [5.063, 1.43, 11.337], [5.52, 8.615, 15.963], [3.097, 2.569, 7.733], [2.08, 8.963, 5.537], [1.762, 10.338, 6.367], [2.645, 7.499, 6.018], [8.332, 1.097, 7.017], [2.472, 10.2, 7.811], [7.482, 9.965, 5.197], [10.321, 6.966, 8.066], [2.781, 8.938, 10.124], [4.007, 6.961, 5.329], [0.473, 5.762, 8.994], [2.881, 9.337, 12.69], [2.395, 1.121, 5.612], [9.415, 10.03, 8.92], [3.548, 4.354, 9.66], [0.201, 0.15, 6.697], [9.241, 6.435, 6.945], [7.943, 5.784, 7.637], [10.458, 2.961, 9.868], [3.154, 8.936, 8.545], [3.954, 5.271, 13.751], [3.077, 2.877, 9.333], [5.884, 4.93, 5.044], [4.984, 4.794, 21.539], [4.987, 8.295, 21.532], [7.512, 1.301, 21.733], [8.632, 8.907, 19.438], [7.509, 8.299, 21.73], [3.728, 1.294, 23.116], [3.451, 1.664, 19.776], [8.978, 4.797, 23.128], [2.258, 8.291, 21.723], [3.473, 7.08, 19.316], [8.452, 5.998, 16.636], [-0.263, 1.307, 21.535], [9.703, 3.143, 15.744], [0.932, 6.462, 19.923], [3.729, 4.792, 23.122], [8.924, 1.926, 17.101], [1.886, 3.493, 16.978], [5.018, 3.046, 23.496], [4.228, 8.538, 14.976], [-0.266, 4.795, 21.545], [8.978, 8.298, 23.117], [9.946, 5.139, 15.662], [-0.458, 5.031, 19.406], [2.578, 3.04, 23.551], [1.016, 10.11, 19.921], [6.967, 2.309, 16.775], [-0.23, 10.049, 23.479], [3.818, 3.994, 16.079], [1.146, 10.045, 22.012], [-0.264, 8.293, 21.534], [2.262, 1.298, 21.726], [2.579, 10.042, 23.537], [9.277, 3.042, 19.136], [0.036, 1.408, 19.427], [7.057, 6.297, 17.963], [9.503, 4.622, 13.702], [7.828, 6.553, 23.55], [8.981, 1.299, 23.12], [4.989, 1.305, 21.537], [1.142, 3.045, 22.025], [6.708, 9.784, 19.964], [5.017, 10.046, 23.484], [5.731, 4.77, 17.942], [6.394, 6.547, 22.021], [3.569, 3.176, 14.154], [7.509, 4.798, 21.742], [8.241, 1.81, 13.314], [2.579, 6.548, 23.548], [1.599, 8.289, 19.054], [6.396, 10.049, 22.02], [3.325, 1.767, 17.748], [2.96, 4.382, 18.435], [5.039, 2.906, 17.22], [6.887, 9.008, 15.179], [3.727, 8.292, 23.111], [1.142, 6.542, 22.024], [7.831, 10.048, 23.548], [4.384, 5.226, 19.445], [-0.232, 6.549, 23.496], [6.394, 3.049, 22.027], [6.03, 6.603, 19.814], [8.807, 0.382, 15.912], [-0.278, 8.376, 18.224], [2.027, 2.3, 15.219], [8.596, 6.305, 19.38], [2.438, 8.81, 17.414], [0.289, 4.724, 17.605], [3.67, 10.215, 19.683], [7.83, 3.047, 23.555], [5.018, 6.546, 23.488], [-0.23, 3.044, 23.499], [2.258, 4.794, 21.739], [9.518, 6.955, 14.479], [9.081, 8.603, 16.06], [4.966, 2.922, 19.494], [1.553, 2.724, 19.973], [3.134, 5.304, 11.555], [0.438, 8.7, 12.006], [2.953, 10.532, 16.003], [6.777, 0.869, 14.822], [5.121, 9.871, 16.954], [5.017, 8.724, 19.03], [0.196, 2.517, 13.579], [1.486, 5.206, 15.517], [0.604, 1.771, 17.553], [5.533, 7.277, 16.896], [7.566, 8.353, 17.931], [8.98, 10.786, 18.765], [4.727, 1.713, 15.411], [6.642, 6.725, 10.986], [2.139, 3.554, 12.796], [7.328, 6.121, 13.007], [2.816, 6.799, 14.74]]}, "notes_on_the_results": {"known_limit": "Where our DFT code holds a lanthanide's 4f shell in the core, it uses pslibrary's PAW files with an added f projector. That projector was set by agreement with VASP, so a repeat in VASP isn't wholly independent. "}, "run_times": ["melt and quench of 2 cells with the learned potential PET-MAD, 64 runs (165 atoms): 2,588 to 6,067 s each on 4 vCPUs (AMD EPYC, Intel Xeon).", "r²SCAN relaxation in our DFT code, 128 runs (165 atoms): 529 to 2,604 s each on 16 vCPUs (AMD EPYC, Intel Xeon).", "HSE06 single point in our DFT code, 4 runs (165 atoms): 817 to 1,322 s each on 16 vCPUs (AMD EPYC, Intel Xeon)."]}